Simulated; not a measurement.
{"property": "hyperfine couplings of a paramagnetic defect, as ESR and ENDOR would see them", "host": "rock-salt MgO", "formula": "MgO", "defect": "Al on a site of Mg next to an interstitial H", "symbol": "Al_Mg–H_i", "charge": 1, "spin_S": "1/2", "method": "Every coupling is calculated by DFT, and not measured, in the plane-wave PAW program VASP 6.6.1 (a patched build), with the tensors as in Szász, Hornos, Marsman and Gali (Phys. Rev. B 88, 075202). Each is under its method's name: the screened hybrid HSE06; DD-PBE0, an unscreened hybrid with a share of 1/ε∞ = 0.333 of exact exchange (with ε∞ from r²SCAN in our DFT code); the meta-GGA r²SCAN; or the GGA PBEsol. With less exact exchange a trapped carrier tends to spread further. The cell has 160 sites, on r²SCAN's lattice from our DFT code, with the Γ point alone, a cutoff of 405 eV and the PAW files Al_GW, H, Mg_pv and O. The starting structure and the spin came from an earlier search over sites, shapes and spins, in r²SCAN and HSE06 in our DFT code. HSE06 relaxed it at that spin, aiming at forces under 0.05 eV/Å. Each method was then made self-consistent at that one structure and spin, from HSE06's orbitals. The contact term includes VASP's perturbative term for the core's polarisation at O, which VASP finds with a GGA's potential in every method. It leaves out the frozen core's polarisation at Al and Mg. The calculation is scalar-relativistic, with no spin–orbit coupling, and so has no g shift and no orbital term. It has no vibrations either. Nuclear spins, moments and abundances are from EasySpin's table, after Stone (IAEA INDC(NDS)-0658 and 0650).", "lab_check": "For nuclei other than transition-metal guests' own, the method passed its check against 73 measured couplings of 45 centres: HSE06's median error in a coupling's size was 7%, with 65 within 30%. DD-PBE0's was 7%, r²SCAN's 10% and PBEsol's 19%. HSE06's median error in 16 measured quadrupole couplings' sizes was 8%, and 58 of 71 centres had the point group of their source's model. Signs weren't checked, and many of the measured values were read from abstracts or from others' tables. Another 8 measured centres have no finished calculation.", "known_error": "In tests in HSE06 on a few centres, the largest coupling of the atom with the most spin changed by up to 7% in a cell twice as large (5 centres, in SiC, AlN, Si₃N₄ and HfO₂), by up to 3% with a higher cutoff and finer grids (9 centres), and by under 1% when relaxed further (10). In the first two of those tests, weaker couplings changed by up to 11% and 6%. All of those were at the Γ point. For five more centres in smaller cells of InGaZnO₄, In₂O₃ and ZnO, three of them at a mean-value point, the higher cutoff and finer grids changed none by over 4%. In narrower gaps the spin reaches further, and the errors are larger: for Se⁺ in Si, in PBEsol, 512 sites on a mesh changed the nearest Si's coupling by about 20%, and a weaker one by over a factor of two. Each PAW file was tested on a few small radicals or free ions, against all-electron X2C in PySCF in the same functional, with the coupling's operator by our own code. Each isotope below has VASP's error in a for the worst test with s-like spin, and for the worst with pure p or d spin, whose a comes from polarisation alone, where there was such a test. Those errors are percentages of the all-electron HSE06 value, and a positive one lies on the side away from zero. With p or d spin, much of r²SCAN's and PBEsol's difference from HSE06 in a is this error in the core's treatment, so b and the atoms' spins compare the functionals more fairly. The field gradients weren't tested in that way. Quadrupole couplings of B, Zn, Ga, Ge and In may be somewhat off. Searching 61 defects again, with three times the random moves, found a lower state at 7 of their 183 stable charges (4%).", "definitions": "Couplings are for H = S·A·I, with the state's whole spin S, and include the sign of the isotope's magnetic moment. The isotropic part a is the contact term. The axial part b is half of the dipolar principal value of largest size, so an axial tensor has a + 2b along its axis and a − b across it. At g = 2, 28.0 MHz splits a line by 1 mT. Vzz is the electric field gradient's principal value of largest size, and η is |Vxx − Vyy|/|Vzz|. In the methods other than HSE06, b and Vzz are from the principal values whose axes lie nearest to HSE06's. An atom's spin is the net spin, in electrons, of all the space that is nearer to it than to any other atom, so a vacancy's is shared among its neighbours. The parts by angular momentum are those within its PAW sphere, which misses much of a diffuse orbital and can take in some of a neighbour's. Places are in Å from the defect's middle. They and the axes are in the Cartesian frame of the primitive cell below. A small v is a vacancy.", "notes": ["In the search this charge was never the lowest, at any Fermi level in the gap, so it would be seen only out of equilibrium, as after light or irradiation.", "The quadrupole coupling of Al may be somewhat too small, through its PAW file."], "structure_in_HSE06": {"in_words": "One Al lies on a 6-fold site of Mg, with 6 O at 1.89 to 1.99 Å. One H lies between the sites, with 4 Mg at 1.84 to 1.91 Å and 4 O at 1.91 to 1.98 Å. Those two atoms are 3.49 Å apart.", "atoms_as_element_x_y_z_spin": ["Al 0.51 1.60 0.50 0.00", "H -0.51 -1.60 -0.50 0.51", "Mg 0.52 -2.73 0.52 0.00", "Mg 0.52 -0.51 -1.63 0.00", "Mg -1.64 -0.51 0.52 0.00", "O 0.55 -0.30 0.55 0.10", "O 0.54 -2.69 -1.66 0.13", "O -1.66 -2.69 0.55 0.13", "Mg -1.63 -2.66 -1.63 0.00", "O 0.49 3.54 0.49 0.00", "O -1.65 -0.48 -1.65 0.10", "O 0.49 1.58 -1.48 0.00", "O 2.49 1.60 0.50 0.00", "O 0.49 1.60 2.49 0.00", "O -1.48 1.58 0.50 0.00"]}, "spin_on_all_atoms_by_element": {"HSE06": {"Al": 0.0, "H": 0.51, "Mg": 0.02, "O": 0.47}, "DD-PBE0": {"Al": 0.0, "H": 0.52, "Mg": 0.01, "O": 0.46}, "r²SCAN": {"Al": 0.0, "H": 0.49, "Mg": 0.02, "O": 0.48}, "PBEsol": {"Al": 0.01, "H": 0.45, "Mg": 0.04, "O": 0.5}}, "isotopes": {"¹H": {"I": "1/2", "γ/2π_MHz/T": 42.577, "natural_abundance_percent": 99.9885, "tests_on_radicals": {"with s-like spin": {"all_electron_a_in_HSE06_MHz": 1440, "VASP's_error_percent": {"HSE06": 0, "r²SCAN": 1, "PBEsol": 0}}}}, "²⁷Al": {"I": "5/2", "γ/2π_MHz/T": 11.103, "Q_barn": 0.1466, "natural_abundance_percent": 100.0, "tests_on_radicals": {"with s-like spin": {"all_electron_a_in_HSE06_MHz": 640, "VASP's_error_percent": {"HSE06": -1, "r²SCAN": -5, "PBEsol": 0}}, "with pure p spin": {"all_electron_a_in_HSE06_MHz": -118, "VASP's_error_percent": {"HSE06": 4, "r²SCAN": 11, "PBEsol": -4}}, "VASP's_error_in_b_in_HSE06_percent": 0}}, "¹⁷O": {"I": "5/2", "γ/2π_MHz/T": -5.774, "Q_barn": -0.0256, "natural_abundance_percent": 0.038, "tests_on_radicals": {"with s-like spin": {"all_electron_a_in_HSE06_MHz": -275, "VASP's_error_percent": {"HSE06": 3, "r²SCAN": 15, "PBEsol": 6}}, "with pure p spin": {"all_electron_a_in_HSE06_MHz": -58.8, "VASP's_error_percent": {"HSE06": 5, "r²SCAN": 69, "PBEsol": 19}}, "VASP's_error_in_b_in_HSE06_percent": 2}}, "²⁵Mg": {"I": "5/2", "γ/2π_MHz/T": -2.608, "Q_barn": 0.199, "natural_abundance_percent": 10.0, "tests_on_radicals": {"with s-like spin": {"all_electron_a_in_HSE06_MHz": -177, "VASP's_error_percent": {"HSE06": 0, "r²SCAN": -6, "PBEsol": 0}}, "VASP's_error_in_b_in_HSE06_percent": 1}}}, "about_the_shells": "No symmetry was imposed on the runs. The approximate point group has those of the crystal's operations that keep the nearby atoms within 0.07 Å (0.2 Å in a flexible network, if its bonds match), and the main spins and their couplings within 15%, in HSE06 or on a mesh if one was run. Spins and tensors are averaged over it, since the supercell and its k-point often have less symmetry than the defect. Where they split like nuclei by more than that, the group found is too low. A shell is the nuclei of one element that lie about as far from the defect's middle and whose principal values match within about 5% of the largest, by symmetry or by chance. Its values are their mean, and its place, neighbours and axis are those of one of them. Only the defect's own atoms, those with the most spin and the most strongly coupled are given, and none that lies nearly as close to the defect's image in the next cell. The values are for one frozen structure, whose spin can be gathered on fewer atoms than ESR finds. A real centre that hops or tunnels between like distortions shows their average, and one on another of the host's sites may differ.", "approximate_point_group": "Cs", "shells": [{"nucleus": "¹H", "count": 1, "role": "the defect's own and the one with the most spin in HSE06", "place_Å": "-0.50 -1.60 -0.50", "neighbours": "4 Mg at 1.84 to 1.91 Å and 4 O at 1.91 to 1.98 Å", "spin_on_each_atom": {"HSE06": 0.507, "DD-PBE0": 0.521, "r²SCAN": 0.493, "PBEsol": 0.455}, "spin_in_its_sphere_in_HSE06": {"s": 0.306, "p": 0.001}, "isotropic_a_MHz": {"HSE06": 1195, "DD-PBE0": 1234, "r²SCAN": 1198, "PBEsol": 1031}, "axial_b_MHz": {"HSE06": 1.71, "DD-PBE0": 1.75, "r²SCAN": 1.76, "PBEsol": 1.48}, "principal_values_in_HSE06_MHz": [1198, 1193, 1193]}, {"nucleus": "²⁷Al", "count": 1, "role": "the defect's own", "place_Å": "0.50 1.60 0.50", "from_the_nearest_atom_with_the_most_spin_Å": 3.5, "neighbours": "6 O at 1.89 to 1.99 Å", "spin_on_each_atom": {"HSE06": 0.004, "DD-PBE0": 0.003, "r²SCAN": 0.004, "PBEsol": 0.005}, "spin_in_its_sphere_in_HSE06": {"s": 0.001, "p": 0.001, "d": 0.001}, "isotropic_a_MHz": {"HSE06": 8.93, "DD-PBE0": 7.74, "r²SCAN": 10.2, "PBEsol": 14.9}, "axial_b_MHz": {"HSE06": 1.05, "DD-PBE0": 1.01, "r²SCAN": 1.06, "PBEsol": 1.13}, "principal_values_in_HSE06_MHz": [11.0, 8.07, 7.69], "axis_of_b_in_HSE06": "-0.09 0.99 -0.09", "quadrupole_coupling_eQVzz/h_MHz": {"HSE06": -4.09, "DD-PBE0": -4.13, "r²SCAN": -3.93, "PBEsol": -3.91}, "η_in_HSE06": 0.01}, {"nucleus": "¹⁷O", "count": 2, "place_Å": "-1.66 -2.69 0.55", "from_the_nearest_atom_with_the_most_spin_Å": 1.91, "neighbours": "1 H at 1.91 Å and 6 Mg at 2.06 to 2.18 Å", "spin_on_each_atom": {"HSE06": 0.126, "DD-PBE0": 0.125, "r²SCAN": 0.129, "PBEsol": 0.128}, "spin_in_its_sphere_in_HSE06": {"s": 0.011, "p": 0.105}, "isotropic_a_MHz": {"HSE06": -89.5, "DD-PBE0": -92.5, "r²SCAN": -94.2, "PBEsol": -84.0}, "core's_part_of_a_in_HSE06_MHz": 16.9, "axial_b_MHz": {"HSE06": -21.3, "DD-PBE0": -21.3, "r²SCAN": -21.8, "PBEsol": -20.5}, "principal_values_in_HSE06_MHz": [-132, -68.2, -68.2], "axis_of_b_in_HSE06": "0.62 0.59 -0.52", "quadrupole_coupling_eQVzz/h_MHz": {"HSE06": -0.64, "DD-PBE0": -0.6, "r²SCAN": -0.7, "PBEsol": -0.69}, "η_in_HSE06": 0.11}, {"nucleus": "¹⁷O", "count": 1, "place_Å": "0.55 -0.30 0.55", "from_the_nearest_atom_with_the_most_spin_Å": 1.98, "neighbours": "1 Al at 1.89 Å, 1 H at 1.98 Å and 5 Mg at 2.07 to 2.43 Å", "spin_on_each_atom": {"HSE06": 0.099, "DD-PBE0": 0.097, "r²SCAN": 0.1, "PBEsol": 0.103}, "spin_in_its_sphere_in_HSE06": {"s": 0.01, "p": 0.082}, "isotropic_a_MHz": {"HSE06": -87.4, "DD-PBE0": -89.5, "r²SCAN": -91.2, "PBEsol": -84.6}, "core's_part_of_a_in_HSE06_MHz": 12.9, "axial_b_MHz": {"HSE06": -16.8, "DD-PBE0": -16.8, "r²SCAN": -17.1, "PBEsol": -16.5}, "principal_values_in_HSE06_MHz": [-121, -70.6, -70.5], "axis_of_b_in_HSE06": "0.53 0.66 0.53", "quadrupole_coupling_eQVzz/h_MHz": {"HSE06": -1.48, "DD-PBE0": -1.5, "r²SCAN": -1.46, "PBEsol": -1.4}, "η_in_HSE06": 0.13}, {"nucleus": "¹⁷O", "count": 1, "place_Å": "-1.65 -0.48 -1.65", "from_the_nearest_atom_with_the_most_spin_Å": 1.97, "neighbours": "1 H at 1.97 Å and 6 Mg at 2.06 to 2.18 Å", "spin_on_each_atom": {"HSE06": 0.097, "DD-PBE0": 0.095, "r²SCAN": 0.099, "PBEsol": 0.1}, "spin_in_its_sphere_in_HSE06": {"s": 0.008, "p": 0.081}, "isotropic_a_MHz": {"HSE06": -68.5, "DD-PBE0": -70.8, "r²SCAN": -72.2, "PBEsol": -64.3}, "core's_part_of_a_in_HSE06_MHz": 13.0, "axial_b_MHz": {"HSE06": -16.5, "DD-PBE0": -16.5, "r²SCAN": -16.9, "PBEsol": -16.1}, "principal_values_in_HSE06_MHz": [-102, -52.0, -52.0], "axis_of_b_in_HSE06": "0.59 -0.56 0.59", "quadrupole_coupling_eQVzz/h_MHz": {"HSE06": -0.35, "DD-PBE0": -0.31, "r²SCAN": -0.37, "PBEsol": -0.43}, "η_in_HSE06": 0.06}, {"nucleus": "²⁵Mg", "count": 1, "place_Å": "-1.63 -2.66 -1.63", "from_the_nearest_atom_with_the_most_spin_Å": 1.91, "neighbours": "1 H at 1.91 Å and 6 O at 2.08 to 2.18 Å", "spin_on_each_atom": {"HSE06": -0.003, "DD-PBE0": -0.004, "r²SCAN": -0.003, "PBEsol": -0.001}, "spin_in_its_sphere_in_HSE06": {"s": -0.001, "p": -0.001, "d": 0.001}, "isotropic_a_MHz": {"HSE06": 3.33, "DD-PBE0": 3.58, "r²SCAN": 2.92, "PBEsol": 1.89}, "axial_b_MHz": {"HSE06": -0.49, "DD-PBE0": -0.49, "r²SCAN": -0.44, "PBEsol": -0.46}, "principal_values_in_HSE06_MHz": [3.82, 3.81, 2.35], "axis_of_b_in_HSE06": "0.58 0.56 0.58", "quadrupole_coupling_eQVzz/h_MHz": {"HSE06": -0.66, "DD-PBE0": -0.55, "r²SCAN": -0.82, "PBEsol": -0.77}}, {"nucleus": "²⁵Mg", "count": 2, "place_Å": "-1.64 -0.51 0.52", "from_the_nearest_atom_with_the_most_spin_Å": 1.87, "neighbours": "1 H at 1.87 Å and 6 O at 2.07 to 2.20 Å", "spin_on_each_atom": {"HSE06": -0.001, "DD-PBE0": -0.001, "r²SCAN": -0.001, "PBEsol": 0.002}, "spin_in_its_sphere_in_HSE06": {"s": -0.001, "d": 0.002}, "isotropic_a_MHz": {"HSE06": 2.11, "DD-PBE0": 2.4, "r²SCAN": 1.73, "PBEsol": 0.29}, "axial_b_MHz": {"HSE06": -0.74, "DD-PBE0": -0.75, "r²SCAN": -0.71, "PBEsol": -0.68}, "principal_values_in_HSE06_MHz": [2.86, 2.85, 0.63], "axis_of_b_in_HSE06": "0.64 -0.57 -0.52", "quadrupole_coupling_eQVzz/h_MHz": {"HSE06": -1.72, "DD-PBE0": -1.65, "r²SCAN": -1.92, "PBEsol": -1.76}, "η_in_HSE06": 0.87}, {"nucleus": "²⁵Mg", "count": 1, "place_Å": "0.52 -2.73 0.52", "from_the_nearest_atom_with_the_most_spin_Å": 1.84, "neighbours": "1 H at 1.84 Å and 6 O at 2.03 to 2.43 Å", "spin_on_each_atom": {"HSE06": 0.002, "DD-PBE0": 0.002, "r²SCAN": 0.003, "PBEsol": 0.005}, "spin_in_its_sphere_in_HSE06": {"p": 0.002, "d": 0.003}, "isotropic_a_MHz": {"HSE06": -0.89, "DD-PBE0": -0.54, "r²SCAN": -1.21, "PBEsol": -3.15}, "axial_b_MHz": {"HSE06": -0.97, "DD-PBE0": -0.98, "r²SCAN": -0.94, "PBEsol": -0.9}, "principal_values_in_HSE06_MHz": [-2.83, 0.11, 0.05], "axis_of_b_in_HSE06": "-0.49 0.72 -0.49", "quadrupole_coupling_eQVzz/h_MHz": {"HSE06": 3.87, "DD-PBE0": 3.88, "r²SCAN": 3.88, "PBEsol": 3.6}, "η_in_HSE06": 0.38}], "agreement_between_methods": {"about": "Each is against HSE06. The overlap is 1 − Σ|s − s′|/Σ(|s| + |s′|) over all atoms, and is 1 where their spins are the same. The counts and the mean are over the shells above that have a principal value of 5 MHz or more in HSE06, and the mean is of the changes' sizes, in the principal value whose axis lies nearest to that of HSE06's largest.", "DD-PBE0": {"overlap_of_the_atoms'_spins": 0.99, "shells_with_the_same_sign_of_a": "5 of 5", "same_strongest_shell": true, "mean_change_in_the_largest_principal_value_percent": 4}, "r²SCAN": {"overlap_of_the_atoms'_spins": 0.98, "shells_with_the_same_sign_of_a": "5 of 5", "same_strongest_shell": true, "mean_change_in_the_largest_principal_value_percent": 5}, "PBEsol": {"overlap_of_the_atoms'_spins": 0.95, "shells_with_the_same_sign_of_a": "5 of 5", "same_strongest_shell": true, "mean_change_in_the_largest_principal_value_percent": 17}}, "host_crystal": {"space_group": "Fm-3m", "primitive_cell_Å": ["2.1019 -2.1019 0.0000", "-2.1019 0.0000 -2.1019", "2.1019 2.1019 0.0000"], "supercell_matrix": [[1, 4, 5], [-1, -2, 3], [3, -2, -1]], "nearest_image_Å": 12.6}, "run_times": ["a rough start in PBEsol or PBEsol+U, an HSE06 relaxation, and the couplings in HSE06 and then in the three other methods, in VASP (161 atoms): 3,274 s on 16 vCPUs (Intel Xeon)."]}